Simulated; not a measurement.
{"formula": "(H3O)LiSO4", "space_group": "Pna2_1", "property": "point defect", "of": {"defect": "Ca on Li's site"}, "method": {"name": "r²SCAN supercell at one k-point, searched from several starting structures in PBEsol, corrected for its size, and set against HSE06's band edges", "program": "VASP 6.6.1, with our DFT code for the band edges and the permittivity, and pydefect 0.10.1 for the correction"}, "notes": ["Charges from +1 to −1 were calculated, in a supercell of 80 atoms whose images lie 10.1 Å apart. There, at one mean-value k-point, away from Γ, VASP relaxed eleven defect structures with PBEsol, and then, with r²SCAN, the best at each charge that the defect held. A relaxation stops, often at its first step in the second functional, once it is predicted to gain under 4 meV more in the first or 8 meV in the second, and that gain is counted. One that runs out of steps may have up to 50 meV left. The size correction (after Kumagai and Oba) uses a static permittivity of 5.0 to 6.6 by axis.", "This Ca has its usual valence at a charge of +1, so at −1 the last electrons may be trapped on the host's atoms beside it. Only the nearest neighbours are listed, so longer bonds may be left out.", "The remaining notes are on the crystal's structure and ground state.", "The gap in r²SCAN is typically 20 to 30% too narrow, by our tests."], "caution": "Some of these results are doubtful; see the notes after them.", "structure": {"cell": {"a": 8.425, "b": 8.345, "c": 5.622}, "sites": [["Li", "4a", 0.1989, 0.0825, 0], ["H", "4a", 0.01, 0.1793, 0.4846], ["H", "4a", 0.0926, 0.6471, 0.923], ["H", "4a", 0.1003, 0.3388, 0.3594], ["S", "4a", 0.1891, 0.9361, 0.5024], ["O", "4a", 0.0133, 0.2995, 0.4678], ["O", "4a", 0.0221, 0.9887, 0.5301], ["O", "4a", 0.1984, 0.7753, 0.4032], ["O", "4a", 0.2319, 0.554, 0.8396], ["O", "4a", 0.2322, 0.4427, 0.2392]], "relaxed_in": "r²SCAN", "starting_structure": "a calculated one from the Materials Cloud three-dimensional crystals database, as copied in the data set Massive Atomic Diversity"}, "values": {"stable_charges": null, "transition_levels": null, "formation_energy_with_fermi_level_at_valence_band_top_eV": null, "formation_energy_with_fermi_level_in_mid_gap_eV": null}, "ground_state": {"method": "r²SCAN", "program": "our DFT code", "energy_above_hull_meV_per_atom": 10, "magnetic_order": "none"}, "notes_on_the_results": {"notes": ["The band edges are HSE06's, by our DFT code, 7.7 eV apart. Aligned by the mean electrostatic potential, HSE06's valence-band top lies 0.85 eV below r²SCAN's, and its conduction-band bottom 0.37 eV above r²SCAN's, whose gap is 6.46 eV with the supercell's settings. Unless it is said below, a deep level stays put while those edges move, so its depth changes by that edge's shift.", "The defect's levels aren't settled, since at a charge of −1 the whole cell rearranged.", "The study goes on without counting those runs of the defect, so none of the numbers below is settled. As the Fermi level rises through the gap, the defect's charge goes from +1 to −1. (+1/−1) lies 4.96 eV above the valence-band top and 2.73 eV below the conduction-band bottom. It takes more than one electron at once (negative U), and there the charge 0 lies 1.10 eV higher.", "At a charge of +1, it has 6 O at 2.24 to 2.53 Å, where Li had 4 O at 1.91 to 2.01 Å, and lies 0.5 Å off the site, and 2 O atoms have moved 0.7 Å off their sites. At a charge of −1, it has 2 H at 2.08 to 2.85 Å, 5 O at 2.27 to 2.43 Å and 1 S at 2.88 Å, where Li had 4 O at 1.91 to 2.01 Å (of which 1 O is now 2.88 Å away), and lies 1.2 Å off the site, and one H atom has moved 2.4 Å off its site.", "Formation energy, not settled: 2.34 eV with the Fermi level in mid-gap (−1.50 eV at the valence-band top and 0.72 eV at the conduction-band bottom), under the conditions of growth that favour the defect most, with chemical potentials, counted from the elements at 0 K, of −7.19 eV for Ca and −3.57 eV for Li, in equilibrium with H₂ gas at 1000 K and 1 bar, solid (H₅O₂)₂(SO₄) from the Materials Project, solid (H₃O)HSO₄ from the Materials Project, solid Li₂SO₄ from the Materials Project and solid CaSO₄ from the Materials Project. Where the energy is below zero, the defect would form until it had moved the Fermi level. These energies put the crystal 10 meV per atom above its competing phases of other formulas, which is within the functional's error, so it is taken as level with them, which narrows the chemical potentials' range or fixes them.", "At a charge of −1 at least one starting structure didn't settle, or rearranged the whole cell, and is left out.", "These further numbers aren't settled. Another state at a charge of −1 isn't counted, since the whole cell rearranged. If it is counted, then by r²SCAN's own states, at +1, 0 and −1, (+1/−1) lies 3.79 eV above the valence-band top. The formation energy in mid-gap is then 2.23 eV, under the conditions of growth that favour the defect most."], "on_the_method": {"known_error": "Twenty donors' levels were 0.15 eV from measured ones on average, but the seven deeper than 0.1 eV were 0.4 off and the worst 1.4; formation energies were 0.5 eV off for Schottky and Frenkel pairs, nearly all in halides, and a like calculation of neutral oxygen vacancies was 0.8 eV off."}}, "run_times": {"this_property": ["Our DFT code, r²SCAN single point, 2 runs (40 atoms): 11 s (24 k-points) and 45 s (120 k-points) on 4 vCPUs (Intel Xeon 6975P-C).", "Our DFT code, HSE06 single point (40 atoms, 16 k-points): 60 s on 16 vCPUs (AMD EPYC).", "Our DFT code, r²SCAN single point with band energies (40 atoms, 54 k-points, bands at 4 k-points): 14 s on 16 vCPUs (AMD EPYC).", "Our DFT code, r²SCAN DFPT Γ-point phonons, permittivity and Born charges with their ground state (40 atoms, 24 k-points, further k-points of its own for the field's response): 3.0 min on 4 vCPUs (AMD EPYC 9R45).", "pydefect, finite-size charge corrections, 14 runs: 2 to 3 s each on 4 vCPUs, summing to 31 s.", "Its runs, timed or not, include those on the perfect crystal, and any on an element, but not those behind its hull of competing phases."]}}